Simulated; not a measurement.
{"formula": "Cu2ZnSnS4", "space_group": "I-4", "property": "an insulator's quasiparticle gap, as photoemission measures it", "method": {"name": "G₀W₀, starting from the crystal as relaxed in r²SCAN", "program": "dft", "settings": {"start": "r²SCAN"}, "as_run": ["G₀W₀ from r²SCAN, by the DFT code, on the structure that r²SCAN relaxed in the DFT code, with the screening's full dependence on frequency and without spin–orbit coupling or phonons."], "by_quantity": ["band gap, least direct gap: G₀W₀ from r²SCAN"], "in_general": "One step of many-body perturbation theory corrects a starting functional's band edges for screened exchange and correlation. Excitons, phonons and spin–orbit coupling, which usually lower absorption edges, are left out. Started from r²SCAN it averaged 0.1 eV above 24 simple solids' measured gaps, and started from HSE06 0.3, scattering by 0.2. Those tests extrapolated the basis, where this calculation takes the DFT code's correction for it, and their errors needn't hold where compact d or f levels form a band edge. The DFT code calculates the quasiparticle levels. Our own scripts extrapolate them in k-points, apply the DFT code's correction for the incomplete basis, interpolate the corrections onto the crystal's denser bands, and for heavy atoms may estimate spin–orbit coupling from its effect in r²SCAN."}, "notes": ["G₀W₀ from r²SCAN, by the DFT code, on the structure that r²SCAN relaxed in the DFT code, with the screening's full dependence on frequency and without spin–orbit coupling or phonons."], "caution": "Some of these results are doubtful; see the notes after them.", "structure": {"cell": {"a": 5.414, "c": 10.823}, "sites": [["Cu", "2a", 0, 0, 0], ["Cu", "2c", 0, 0.5, 0.25], ["Zn", "2b", 0, 0, 0.5], ["Sn", "2d", 0, 0.5, 0.75], ["S", "8g", 0.2422, 0.2642, 0.3791]], "relaxed_in": "r²SCAN", "starting_structure": "a measured one from the Crystallography Open Database"}, "values": {"band_gap_by_G₀W₀_from_r²SCAN_in_eV": 1.18, "least_direct_gap_by_G₀W₀_from_r²SCAN_in_eV": 1.18, "excess_of_the_least_direct_gap_over_the_band_gap_by_G₀W₀_from_r²SCAN_in_eV": 0}, "notes_on_the_results": {"notes": ["Band gap by G₀W₀: 1.18 eV, direct, at Γ.", "In r²SCAN, G₀W₀'s two edge states lie 0.48 eV apart. With bare exact exchange in place of r²SCAN's exchange and correlation they would lie 8.9 eV apart, so screening takes back 7.7 eV. The quasiparticles' weights Z are 0.69 at the top and 0.76 at the bottom.", "Convergence: 216 k-points, with the screening and the empty bands cut off at 100 eV, give an unconverged 0.78 eV between the final edge states. Extrapolating the mesh, from 75 and 216 points, changes that by +0.04 eV. The DFT code's own correction for the incomplete basis, taken from two further runs on that finer mesh, one without it and one with it and with the program's own choice of bands and screening cutoff, changes those states' separation by +0.37 eV. The numerical error is about ±0.25 eV, mostly from the basis. That error's share from the basis isn't measured for this crystal, but is taken as 40% of the correction, and at least 0.25 eV.", "The compact d levels of Cu and Zn converge very slowly with the basis in GW, so where they form a band edge, the gap rests on the DFT code's correction for that basis, and may be off by a few tenths of an eV. But its accuracy isn't established for Zn, where the error may be larger. Spin–orbit coupling changes r²SCAN's gap by under 0.02 eV."], "on_the_method": {"caveats": ["The compact d levels of Cu and Zn converge very slowly with the basis in GW, so where they form a band edge, the gap rests on the DFT code's correction for that basis, and may be off by a few tenths of an eV. But its accuracy isn't established for Zn, where the error may be larger.", "The numerical error is about ±0.25 eV, mostly from the basis. That error's share from the basis isn't measured for this crystal, but is taken as 40% of the correction, and at least 0.25 eV."], "uncertainty_of_the_calculation": {"band gap": "0.25 eV"}}}, "run_times": {"this_calculation": ["G₀W₀@r²SCAN quasiparticle energies with their ground state (8 atoms, 32 k-points, 404 bands, 100 eV screening cutoff): 52 s on 4 vCPUs (AMD EPYC).", "G₀W₀@r²SCAN quasiparticle energies with their ground state (8 atoms, 75 k-points, 404 bands, 100 eV screening cutoff): 19 s on 16 vCPUs (AMD EPYC).", "G₀W₀@r²SCAN quasiparticle energies with their ground state (8 atoms, 6×6×6 k-mesh, 404 bands, 100 eV screening cutoff): 62 s on 60 vCPUs (Intel Xeon).", "r²SCAN single point with band energies, 2 runs (8 atoms, 128 k-points): 7 s (bands at 12 k-points) and 17 s (bands at 31 k-points) on 4 vCPUs (AMD EPYC).", "G₀W₀@r²SCAN quasiparticle energies without the basis correction, with their ground state (8 atoms, 6×6×6 k-mesh, 404 bands, 100 eV screening cutoff): 4.8 min on 16 vCPUs (Intel Xeon).", "G₀W₀@r²SCAN quasiparticle energies with the basis correction, with their ground state (8 atoms, 6×6×6 k-mesh, 255 bands, 100 eV screening cutoff): 4.6 min on 16 vCPUs (Intel Xeon).", "r²SCAN+SOC single point with band energies (8 atoms, 5×5×5 k-mesh, with a search for the band edges over many further k-points): 13 s on 16 vCPUs (Intel Xeon).", "Together these used 3.8 vCPU-hours."]}}